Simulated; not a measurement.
{"formula": "SrGaGe", "space_group": "P6_3/mmc", "property": "surface energy and work function", "of": {"face": "(1 0 -1 0)", "termination": "half a plane of Sr, with GaGe at 1.23 Å beneath it as cut"}, "method": {"name": "r²SCAN on a slab", "program": "dft", "known_error": "In our r²SCAN tests, work functions were 0.2 eV too low on average and up to 0.7 (37 faces of 16 crystals), and five elements' mean surface energies within 21% of measurement; compounds' are untested."}, "notes": ["The surface stress is rough: in our test on one face of a metal, it went from 0.8 to 1.9 N/m with the mesh and the thickness.", "The cut leaves half of one plane on each side, and a face that ends in a whole plane can have very different values.", "The cut breaks 17.3 Sr–Ge (3.26 to 3.60 Å), 12.3 Sr–Ga (3.18 to 3.68 Å) and 4.9 Ga–Ge (2.53 Å) bonds per nm², for the two new faces together.", "The slab is bare and stoichiometric. A learned potential (PET-OMat) chose its cut and starting positions, from which r²SCAN relaxed it. A reconstruction may have been missed, and no other thickness was tried."], "caution": "The crystal's structure or ground state is in some doubt; see the notes after the results.", "structure": {"cell": {"a": 4.256, "c": 19.039}, "sites": [["Sr", "2a", 0, 0, 0], ["Sr", "2b", 0, 0, 0.25], ["Ga", "4f", "1/3", "2/3", 0.1437], ["Ge", "4f", "1/3", "2/3", 0.6122]], "relaxed_in": "r²SCAN", "starting_structure": "a calculated one from the Materials Project", "slab": {"atoms": 36, "thickness_A": 11.1, "surface_cell": {"a": 4.26, "b": 19.04, "gamma": 90.0}}}, "values": {"surface_energy_J_per_m2": 0.92, "work_function_eV": 3.16, "tensile_surface_stress_averaged_over_directions_N_per_m": 0.7, "outer_atoms_move_out_from_slab_middle_A": {"Sr": -0.12}}, "ground_state": {"method": "r²SCAN", "program": "dft", "energy_above_hull_meV_per_atom": 0, "magnetic_order": "none"}, "notes_on_the_results": {"notes": ["Another cut of this face gives 0.91 J/m².", "The remaining notes are on the crystal's structure and ground state.", "Learned potentials relaxed some other structures of this formula and put them higher, and DFT didn't calculate them, so one may still be lower."]}, "run_times": {"this_property": ["The learned potential PET-OMat, first guess at the structure, which DFT may not use (12 atoms): 9 s on 4 vCPUs (AMD EPYC).", "The learned potential PET-OMat, screening and relaxations of candidate slabs, 3 runs (at most 112 atoms): from 28 s (1 face) to 4.4 min (14 faces) on 16 vCPUs, summing to 5.7 min.", "r²SCAN relaxation in a fixed cell (48 atoms, 18 k-points, cell with vacuum, 5 steps): 5 s on one H100 GPU.", "r²SCAN single point (48 atoms, 39 k-points, cell with vacuum): 4 s on one H100 GPU.", "r²SCAN single point, 2 runs (12 atoms): 7 s (676 k-points) and 53 s (897 k-points) on 16 vCPUs (AMD EPYC).", "r²SCAN relaxation in a fixed cell, 5 runs (cell with vacuum): from 14 s (12 atoms, 81 k-points, 4 steps) to 85 s (36 atoms, 18 k-points, 7 steps) on 16 vCPUs (AMD EPYC), summing to 3.1 min.", "r²SCAN single point, 2 runs (12 atoms, 169 k-points, cell with vacuum): 34 s each on 4 vCPUs (AMD EPYC).", "r²SCAN single point, 5 runs: from 26 s (12 atoms, 702 k-points) to 67 s (24 atoms, 416 k-points) on 16 vCPUs (AMD EPYC), summing to 3.9 min.", "Together these used 3.8 vCPU-hours and 9 s of an H100.", "These runs were for 6 cuts of its faces together."]}}